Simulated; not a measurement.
{"formula": "C22H28I2N4Ni", "space_group": "P-1", "property": "relaxed structure and formation energy", "method": {"name": "r²SCAN+rVV10", "program": "dft", "known_error": "On molecular and organic crystals with hydrogen in our tests, none with a Hubbard U, it put 14 formation energies 0.1 eV per atom below their measured enthalpies, and made volumes 5% too small, on average. Its competing phases and elements may have used any of our builds. Put on one zero, their energies agreed within 0.13 meV per atom in nine of ten, but about one magnetic run in fifty ended in another state."}, "notes": ["The values with spin–orbit coupling rest on a further run, with no atom moved. All the others leave it out.", "The hull is built from a list of measured and predicted phases of these elements, in the same method. Most of those were relaxed by a learned potential and then loosely by DFT, which in a few left the potential's cell as it was.", "In our tests the cohesive energies of 22 transition metals missed by 0.4 eV per atom on average, and a compound carries its elements' errors in proportion.", "The formation energy leaves out zero-point energy, which matters with so much hydrogen.", "The cohesive energy is relative to free atoms, and not to free molecules.", "An organic compound can lie far above the hull and still keep, since its bonds change only over high barriers.", "The groups are judged by their atoms' distances, and leave out bonds to metals.", "A label such as N1 counts that element's sites, in the structure's order.", "Our list of phases has no other structure of this formula, so none was compared.", "In a crystal of molecules, the gap in r²SCAN+rVV10 was typically 35 to 45% narrower than by G₀W₀ in our tests."], "structure": {"cell": {"a": 8.06, "b": 8.732, "c": 9.794, "alpha": 111.12, "beta": 110.77, "gamma": 96.21}, "sites": [["N", "2i", 0.0428, 0.1741, 0.3282], ["N", "2i", 0.2107, 0.8161, 0.8432], ["H", "2i", 0.1189, 0.3042, 0.6663], ["H", "2i", 0.1045, 0.5682, 0.2415], ["H", "2i", 0.1957, 0.0313, 0.4289], ["H", "2i", 0.1953, 0.6303, 0.006], ["H", "2i", 0.2692, 0.0996, 0.3038], ["H", "2i", 0.3135, 0.2492, 0.5009], ["H", "2i", 0.3423, 0.9429, 0.0903], ["H", "2i", 0.3664, 0.5773, 0.9387], ["H", "2i", 0.3874, 0.5502, 0.432], ["H", "2i", 0.3891, 0.2207, 0.7785], ["H", "2i", 0.4653, 0.6644, 0.7274], ["H", "2i", 0.4875, 0.8719, 0.9955], ["H", "2i", 0.4707, 0.6064, 0.2192], ["H", "2i", 0.4318, 0.8102, 0.285], ["Ni", "1a", 0, 0, 0], ["C", "2i", 0.0059, 0.6878, 0.4187], ["C", "2i", 0.0489, 0.7483, 0.5823], ["C", "2i", 0.0565, 0.8703, 0.8311], ["C", "2i", 0.1322, 0.6173, 0.3682], ["C", "2i", 0.2121, 0.7407, 0.6924], ["C", "2i", 0.2155, 0.136, 0.395], ["C", "2i", 0.2942, 0.6078, 0.4778], ["C", "2i", 0.3382, 0.6698, 0.6424], ["C", "2i", 0.3368, 0.6778, 0.0255], ["C", "2i", 0.353, 0.8362, 0.9949], ["C", "2i", 0.4706, 0.7208, 0.1978], ["I", "2i", 0.1597, 0.2591, -0.0006]], "relaxed_in": "r²SCAN+rVV10", "before_relaxation": {"source": "a measured one from the Crystallography Open Database", "space_group": "P-1", "cell": {"a": 8.378, "b": 8.821, "c": 9.664, "alpha": 109.13, "beta": 110.14, "gamma": 96.33}, "sites": [["N", "2i", 0.035, 0.1623, 0.3281], ["N", "2i", 0.1996, 0.8174, 0.8406], ["H", "2i", 0.0931, 0.2941, 0.6537], ["H", "2i", 0.1025, 0.5783, 0.259], ["H", "2i", 0.1827, 0.028, 0.4252], ["H", "2i", 0.2094, 0.652, 0.0264], ["H", "2i", 0.25, 0.0883, 0.3131], ["H", "2i", 0.2853, 0.2151, 0.4867], ["H", "2i", 0.3348, 0.9272, 0.0789], ["H", "2i", 0.3396, 0.5933, 0.9454], ["H", "2i", 0.3508, 0.5494, 0.4353], ["H", "2i", 0.4148, 0.2576, 0.8069], ["H", "2i", 0.4227, 0.6556, 0.7108], ["H", "2i", 0.4525, 0.8618, 0.9861], ["H", "2i", 0.455, 0.6235, 0.2215], ["H", "2i", 0.4609, 0.8148, 0.2753], ["Ni", "1a", 0, 0, 0], ["C", "2i", 0.0095, 0.696, 0.4193], ["C", "2i", 0.0494, 0.7571, 0.5821], ["C", "2i", 0.057, 0.8765, 0.8301], ["C", "2i", 0.1258, 0.62, 0.3687], ["C", "2i", 0.201, 0.741, 0.6892], ["C", "2i", 0.2026, 0.1198, 0.3939], ["C", "2i", 0.2758, 0.6037, 0.4749], ["C", "2i", 0.3192, 0.6649, 0.6384], ["C", "2i", 0.3256, 0.6848, 0.0275], ["C", "2i", 0.3385, 0.8343, 0.991], ["C", "2i", 0.4703, 0.7197, 0.1952], ["I", "2i", 0.1767, 0.2573, 0.0177]]}}, "values": {"formation_energy_eV_per_atom": -0.093, "energy_above_hull_meV_per_atom": 143, "cohesive_energy_eV_per_atom": 4.69, "band_gap_eV": 2.22, "gap_is_direct": false, "least_direct_gap_eV": 2.24, "density_g_per_cm3": 1.9, "volume_Å3_per_atom": 10.15, "magnetic_order": "none", "formation_energy_with_spin_orbit_eV_per_atom": -0.092, "band_gap_with_spin_orbit_eV": 2.17, "least_direct_gap_with_spin_orbit_eV": 2.19, "covalent_groups_of_non_metals_per_formula_unit": {"C11H14N2": 2}, "dimensions_of_bonding": 0, "is_polar": false, "nearest_neighbours_Å": {"H–C": 1.08, "N–C": 1.35, "Ni–C": 1.88, "Ni–I": 2.48}, "neighbours": {"N1 and N2": "3 C at 1.35 to 1.45 Å", "H1, H2, H3, H4, H5, H6, H7, H8, H9, H10, H11, H12, H13 and H14": "1 C at 1.08 to 1.10 Å", "Ni": "2 C at 1.88 Å (180° apart) and 2 I at 2.48 Å [NiC₂I₂ square]", "C1, C4, C7 and C8": "1 H at 1.08 to 1.09 Å and 2 C at 1.39 to 1.40 Å (C–C–C 117 to 122°)", "C2 and C5": "1 N at 1.38 to 1.39 Å and 2 C at 1.39 to 1.40 Å", "C3": "2 N at 1.35 and 1.36 Å (106° apart) and 1 Ni at 1.88 Å", "C6": "3 H at 1.09 Å and 1 N at 1.45 Å", "C9": "2 H at 1.09 and 1.10 Å (107° apart) and 2 C at 1.52 Å (C–C–C 110°)", "C10": "2 H at 1.09 Å (108° apart), 1 N at 1.45 Å and 1 C at 1.52 Å (N–C–C 114°)", "C11": "3 H at 1.09 Å and 1 C at 1.52 Å", "I": "1 Ni at 2.48 Å"}, "lowest_mixture_of_other_formulas": [{"formula": "C", "share_of_atoms": 0.325}, {"formula": "CH4", "space_group": "I-43m", "share_of_atoms": 0.307, "formation_energy_eV_per_atom": -0.258, "structure_is_from": "the Materials Project"}, {"formula": "NH4I", "space_group": "P4/nmm", "share_of_atoms": 0.21, "formation_energy_eV_per_atom": -0.499, "structure_is_from": "the Materials Project"}, {"formula": "NH3", "space_group": "P2_13", "share_of_atoms": 0.14, "formation_energy_eV_per_atom": -0.365, "structure_is_from": "the Materials Project"}, {"formula": "Ni", "share_of_atoms": 0.018}], "energy_above_that_mixture_meV_per_atom": 143}, "measured": ["Measured at 223 K: a = 8.378 Å, b = 8.821 Å, c = 9.664 Å, α = 109.13°, β = 110.14° and γ = 96.33° (Organometallics, 2006; COD 4060620). The relaxed volume is 5.6% smaller. In the measured cell, the relaxed fractional coordinates put every atom but H within 0.20 Å of its measured place, and every H within 0.34 Å. A measured place of H is often rough, above all where it was found with X-rays, which hardly see H and put it too near the atom that it is bonded to."], "notes_on_the_results": {"notes": ["DFT reaches this structure both by itself and after a learned potential has taken the relaxation's first steps. No distortion of lower symmetry was looked for, except any that an order of spins or orbitals brings, so the crystal may be unstable against one.", "Its volume ends 6% smaller than in the measured structure from which it began. The calculation leaves out thermal and zero-point expansion.", "The strongest bonds, judged by their lengths, form separate NiC₂₂N₄H₂₈I₂ groups, and the shortest contact between those is H–H at 2.19 Å. Between atoms other than H it is C–C at 3.46 Å.", "The formation energy is relative to N₂ molecules, H₂ molecules, ferromagnetic fcc Ni, graphite and solid I₂.", "No moments survive from a start with parallel spins.", "The band gap is indirect, from the zone-boundary point k = (0, 0.5, 0) to the zone-boundary point k = (0, 0, 0.5). The least direct gap lies at a point near k = (−0.28, 0.19, 0.3). Here k is in the reciprocal axes of the conventional cell."]}, "run_times": {"relaxation_and_ground_state": ["The learned potential PET-OMat, first guess at the structure, which DFT may not use (57 atoms): 29 s on 4 vCPUs (AMD EPYC).", "r²SCAN+rVV10 single point, 3 runs (57 atoms): from 7 s (12 k-points) to 16 s (3×3×3 k-mesh, spin-polarised) on 16 vCPUs (AMD EPYC), summing to 39 s.", "r²SCAN+rVV10 relaxation, 5 runs (57 atoms): from 12 s (3×3×3 k-mesh, 2 steps) to 33 s (18 k-points, 14 steps) on 16 vCPUs (AMD EPYC), summing to 1.8 min.", "r²SCAN+rVV10 single point with band energies, 2 runs (57 atoms, 3×3×3 k-mesh): 18 s (bands at 52 k-points) and 29 s (bands at 96 k-points) on 16 vCPUs (AMD EPYC).", "r²SCAN+rVV10+SOC single point with band energies (57 atoms, 12 k-points, bands at 14 k-points): 19 s on 16 vCPUs (AMD EPYC).", "Together these used 58 vCPU-minutes."]}}